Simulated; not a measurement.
{"formula": "C8H6O5Pb", "space_group": "P2_1/c", "property": "electric field gradients and quadrupole couplings", "method": {"name": "r²SCAN+rVV10", "program": "dft", "known_error": "In our tests on 74 crystals, 83 quadrupole couplings of various elements lay typically 10% from the measured ones, and within 25% four times in five, though small ones can be far off."}, "notes": ["The gradients are for atoms at rest. Vzz is the tensor's principal value of largest size. A coupling is the size of eQVzz/h, for the isotope's tabulated quadrupole moment Q (Stone, IAEA, INDC(NDS)-0833, 2021). A site's number counts its element's sites in the structure's order.", "Spin–orbit coupling is left out, which can move the gradients at and beside Pb. In our tests it moved some heavy elements' by next to nothing, and Bi's in Bi₂Se₃ by over half.", "We haven't compared a gradient at Pb with measurement, so the known error doesn't cover it.", "Our tests had no ²H. Where water or a CH₃, NH₃ or NH₄ group turns, a measured coupling is an average, and can be far smaller.", "The remaining notes are on the crystal's structure and ground state.", "The gap in r²SCAN+rVV10 is typically 20 to 30% too narrow, by our tests."], "caution": "Some of these results are doubtful; see the notes after them.", "values": {"sites": {"Pb": {"Vzz_1e21_V_per_m2": -13.8, "asymmetry": 0.29}, "H1": {"Vzz_1e21_V_per_m2": 3.27, "asymmetry": 0.12, "isotope": "2H", "quadrupole_coupling_size_MHz": 0.226, "highest_NQR_line_MHz": 0.176}, "H2": {"Vzz_1e21_V_per_m2": 2.96, "asymmetry": 0.13, "isotope": "2H", "quadrupole_coupling_size_MHz": 0.204, "highest_NQR_line_MHz": 0.16}, "H3": {"Vzz_1e21_V_per_m2": 2.93, "asymmetry": 0.05, "isotope": "2H", "quadrupole_coupling_size_MHz": 0.203, "highest_NQR_line_MHz": 0.154}, "H4": {"Vzz_1e21_V_per_m2": 2.79, "asymmetry": 0.04, "isotope": "2H", "quadrupole_coupling_size_MHz": 0.193, "highest_NQR_line_MHz": 0.146}, "H5": {"Vzz_1e21_V_per_m2": 2.87, "asymmetry": 0.04, "isotope": "2H", "quadrupole_coupling_size_MHz": 0.198, "highest_NQR_line_MHz": 0.151}, "H6": {"Vzz_1e21_V_per_m2": 2.85, "asymmetry": 0.03, "isotope": "2H", "quadrupole_coupling_size_MHz": 0.197, "highest_NQR_line_MHz": 0.149}, "C1": {"Vzz_1e21_V_per_m2": 3.84, "asymmetry": 0.42}, "C2": {"Vzz_1e21_V_per_m2": 3.94, "asymmetry": 0.4}, "C3": {"Vzz_1e21_V_per_m2": 2.58, "asymmetry": 0.54}, "C4": {"Vzz_1e21_V_per_m2": 2.65, "asymmetry": 0.46}, "C5": {"Vzz_1e21_V_per_m2": 3.2, "asymmetry": 0.15}, "C6": {"Vzz_1e21_V_per_m2": 3.29, "asymmetry": 0.08}, "C7": {"Vzz_1e21_V_per_m2": 3.29, "asymmetry": 0.09}, "C8": {"Vzz_1e21_V_per_m2": 3.5, "asymmetry": 0.08}, "O1": {"Vzz_1e21_V_per_m2": -11.4, "asymmetry": 0.9, "Vzz_axis": "at 90° to the line to its nearest atom, an H", "isotope": "17O", "quadrupole_coupling_size_MHz": 7.08, "highest_NQR_line_MHz": 1.9}, "O2": {"Vzz_1e21_V_per_m2": -10.5, "asymmetry": 0.86, "Vzz_axis": "at 85° to its shortest bond (to C)", "isotope": "17O", "quadrupole_coupling_size_MHz": 6.51, "highest_NQR_line_MHz": 1.76}, "O3": {"Vzz_1e21_V_per_m2": -13.6, "asymmetry": 0.52, "Vzz_axis": "at 87° to its shortest bond (to C)", "isotope": "17O", "quadrupole_coupling_size_MHz": 8.41, "highest_NQR_line_MHz": 2.41}, "O4": {"Vzz_1e21_V_per_m2": -11.9, "asymmetry": 0.56, "Vzz_axis": "at 86° to its shortest bond (to C)", "isotope": "17O", "quadrupole_coupling_size_MHz": 7.35, "highest_NQR_line_MHz": 2.09}, "O5": {"Vzz_1e21_V_per_m2": -13.2, "asymmetry": 0.45, "Vzz_axis": "at 86° to its shortest bond (to C)", "isotope": "17O", "quadrupole_coupling_size_MHz": 8.18, "highest_NQR_line_MHz": 2.36}}}, "structure": {"cell": {"a": 10.627, "b": 7.429, "c": 10.901, "beta": 109.09}, "sites": [["Pb", "4e", 0.0348, 0.0289, 0.2021], ["H", "4e", 0.0804, 0.0948, 0.589], ["H", "4e", 0.0741, 0.6362, 0.9808], ["H", "4e", 0.323, -0.0015, 0.2163], ["H", "4e", 0.3422, 0.72, 0.95], ["H", "4e", 0.4179, 0.2254, 0.4138], ["H", "4e", 0.4388, 0.5041, 0.1478], ["C", "4e", 0.2158, 0.1141, 0.9706], ["C", "4e", 0.2338, 0.6326, 0.2068], ["C", "4e", 0.3559, 0.1377, 0.057], ["C", "4e", 0.3766, 0.642, 0.29], ["C", "4e", 0.3959, 0.063, 0.181], ["C", "4e", 0.4164, 0.7211, 0.4133], ["C", "4e", 0.4501, 0.2193, 0.011], ["C", "4e", 0.4715, 0.5653, 0.2431], ["O", "4e", 0.0032, 0.1598, 0.5983], ["O", "4e", 0.1407, 0.0097, 0.0091], ["O", "4e", 0.1469, 0.7005, 0.2506], ["O", "4e", 0.1758, 0.1863, 0.8602], ["O", "4e", 0.2065, 0.5567, 0.0978]], "relaxed_in": "r²SCAN+rVV10", "starting_structure": "a measured one from the Crystallography Open Database"}, "ground_state": {"method": "r²SCAN+rVV10", "program": "dft", "energy_above_hull_meV_per_atom": 134, "magnetic_order": "none"}, "notes_on_the_results": {"notes": ["By Löwdin's projections, O3's p orbital along the axis of Vzz holds 1.85 electrons, and the two across it 1.50 each on average; O4's p orbital along the axis of Vzz holds 1.80 electrons, and the two across it 1.51 each on average; O5's p orbital along the axis of Vzz holds 1.82 electrons, and the two across it 1.50 each on average. These counts move charge from anions to cations, so they compare only between sites with like neighbours, and to about 0.03 electron. In our tests such counts followed large changes of a gradient, but not always those of about 10%.", "Where the asymmetry is near 1, Vzz's sign and axis say little."]}, "run_times": {"this_property": ["r²SCAN+rVV10 single point with electric field gradients (80 atoms, 48 k-points): 31 s on 16 vCPUs (AMD EPYC).", "r²SCAN+rVV10 single point (80 atoms, 48 k-points): 59 s on 16 vCPUs (AMD EPYC).", "Together these used 24 vCPU-minutes."]}}